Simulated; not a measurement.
{"formula": "Ca4AcO(BO3)3", "space_group": "Cm", "property": "refractive index and optical absorption", "method": {"name": "r²SCAN by independent particles, moved to HSE06's gap, without excitons, local fields, phonons or spin–orbit coupling", "program": "dft", "known_error": "In our tests on 54 crystals with direct gaps over 1.2 eV, it missed the refractive index measured below the gap by 3% on average, while Abbe numbers were about a quarter too high, and absorption near the edge was often only half the measured."}, "notes": ["The remaining notes are on the crystal's structure and ground state.", "The gap in r²SCAN is typically 20 to 30% too narrow, by our tests."], "structure": {"cell": {"a": 8.229, "b": 16.082, "c": 3.671, "beta": 101.29}, "sites": [["Ca", "4b", 0, 0.1152, 0], ["Ca", "4b", 0.1326, 0.3196, 0.3424], ["Ac", "2a", 0.3515, 0, 0.6611], ["B", "2a", 0.7469, 0, 0.3784], ["B", "4b", 0.3139, 0.1973, 0.7586], ["O", "2a", 0.1624, 0, 0.0748], ["O", "2a", 0.5757, 0, 0.2784], ["O", "4b", 0.165, 0.1679, 0.5586], ["O", "4b", 0.3176, 0.2722, 0.9404], ["O", "4b", 0.3299, 0.4251, 0.4276], ["O", "4b", 0.4582, 0.152, 0.7697]], "relaxed_in": "r²SCAN", "starting_structure": "a guess, made by putting other elements into another crystal's structure, and relaxing or resizing it with learned potentials"}, "values": {"refractive_index_at_long_wavelengths": 1.71, "electronic_permittivity": 2.94, "refractive_index_at_589_nm": 1.73, "refractive_index_at_589_nm_by_polarisation": {"at 14° from c": 1.71, "along b": 1.73, "at 25° from a": 1.75}, "birefringence_at_long_wavelengths": 0.033, "birefringence_at_589_nm": 0.035, "abbe_number": 58, "onset_of_direct_absorption_at_1_per_μm_eV": 6.69, "onset_above_band_gap_eV": 0.88, "onset_of_direct_absorption_at_10_per_μm_eV": 7.23, "direct_absorption_at_589_nm_per_μm": 0, "efficiency_of_an_ideal_solar_cell_0.5_μm_thick_by_direct_absorption_percent": 0.0}, "ground_state": {"method": "r²SCAN", "program": "dft", "energy_above_hull_meV_per_atom": 22, "magnetic_order": "none"}, "notes_on_the_results": {"notes": ["Every transition is moved up by 1.07 eV, which makes the least direct gap 5.81 eV, as in HSE06. That is also its band gap.", "The transition across r²SCAN's least direct gap, at Γ, is weak: its Kane energy 2|p|²/m is 0.01 eV, as a mean over polarisations. The first transition at that point whose mean Kane energy is 1 eV or more lies 0.95 eV higher.", "Direct absorption that is under 1 per μm, but can still matter in a thick piece, begins at the least direct gap of 5.81 eV.", "Some polarisation reaches 1 per μm at 6.53 eV, and at 6.82 eV all of them do, a spread of 0.29 eV. The first polarisation lies at 17° from c and the last at 5° from c, 22° apart.", "Up to 13 eV, the mean ε₂, smoothed by 0.1 eV, has peaks of 4.0 at 9.2 eV and 3.7 at 11.2 eV.", "The onsets share the error of HSE06's gap. In our tests on crystals other than halides to which it gave 4 to 6 eV, HSE06 missed 14 measured band gaps by 0.4 eV on average, nearly always too narrow, and 28 edges of absorption by as much, either way."]}, "run_times": {"this_property": ["HSE06 single point with band energies (18 atoms, 24 k-points, bands at 4 k-points): 40 s on 16 vCPUs (Intel Xeon).", "r²SCAN single point with independent-particle optics, 2 runs (18 atoms, 81 k-points): 90 s (1 k-point for the optics, 66 empty bands) and 23 min (85 empty bands, k·p interpolation between the k-points) on 4 vCPUs (Intel Xeon).", "Together these used 1.8 vCPU-hours."]}}